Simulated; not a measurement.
{"formula": "Sc2O3", "space_group": "C2/m", "property": "quasiparticle band gap", "method": {"name": "G₀W₀ from r²SCAN, without phonons or spin–orbit coupling", "program": "dft", "known_error": "In our tests on 25 oxides such as SnO₂, CaO and LaAlO₃, G₀W₀ from r²SCAN missed 12 measured band gaps by 0.4 eV on average, either way, and lay 0.3 above 13 edges of absorption."}, "notes": ["Excitons absorb light below this gap: by some tens of meV in a covalent semiconductor, by up to several tenths of an eV in an oxide, and by 1 to 4 eV where molecular ions or separate groups, such as NO₂⁻ or VO₄³⁻, hold them.", "The DFT code gives the quasiparticle levels, and our own scripts extrapolate them in plane waves and k-points and interpolate them onto a denser mesh of k-points.", "Coordinates of k are in the reciprocal axes of the conventional cell."], "caution": "The crystal's structure or ground state is in some doubt; see the notes after the results.", "values": {"band_gap_eV": 5.9, "gap_type": "indirect", "valence_top_at": "Γ", "conduction_bottom_at": "zone-boundary point k = (1, 0, 0)", "least_direct_gap_eV": 6.2, "least_direct_gap_at": "zone-boundary point k = (1, 0, −0.5)", "numerical_error_eV": 0.08, "quasiparticle_weight_at_valence_top": 0.77, "quasiparticle_weight_at_conduction_bottom": 0.8, "gap_between_the_same_states_in_r²SCAN_eV": 4.05, "gap_between_the_same_states_with_bare_exchange_eV": 15.3}, "measured": ["Measured on Sc2O3 (Ia-3): band gap 6.3 eV.", "Measured on Sc2O3 (Ia-3): band gap 6.0 eV (approximate).", "Measured on Sc2O3 (cubic, Ia-3): band gap 6.0 eV.", "Measured on Sc2O3 (Ia-3): band gap 5.9 eV (single crystal)."], "structure": {"cell": {"a": 13.244, "b": 3.192, "c": 7.995, "beta": 100.61}, "sites": [["Sc", "4i", 0.1358, 0, 0.4867], ["Sc", "4i", 0.1917, 0, 0.1365], ["Sc", "4i", 0.4689, 0, 0.184], ["O", "2a", 0, 0, 0], ["O", "4i", 0.033, 0, 0.6586], ["O", "4i", 0.2907, 0, 0.3785], ["O", "4i", 0.3263, 0, 0.0349], ["O", "4i", 0.3741, 0, 0.7206]], "relaxed_in": "r²SCAN", "starting_structure": "a calculated one from the Open Quantum Materials Database"}, "ground_state": {"method": "r²SCAN", "program": "dft", "energy_above_hull_meV_per_atom": 66, "band_gap_eV": 4.05, "magnetic_order": "none"}, "notes_on_the_results": {"notes": ["On 48 k-points, with the screening and the empty bands cut off at 100 eV, G₀W₀'s gap is an unconverged 5.61 eV. Extrapolating the mesh, from 15 and 48 points, changes that by −0.01 eV. Extrapolating the basis, by runs with harder PAW files and cutoffs of up to 260 eV on a coarser mesh, and by a remainder that is fitted to higher cutoffs in small cells, changes it by +0.30 eV. The numerical error is about ±0.08 eV, mostly from the basis.", "The remaining notes are on the crystal's structure and ground state.", "The crystal lies 66 meV per atom above another structure of this formula, a measured one (COD 4501808) in space group Ia-3."]}, "run_times": {"this_property": ["G₀W₀@r²SCAN quasiparticle energies with their ground state, 5 runs (15 atoms): from 11 s (3 k-points, 437 bands, 100 eV screening cutoff) to 64 s (3 k-points, 1,641 bands, 260 eV screening cutoff) on 4 vCPUs (AMD EPYC), summing to 2.3 min.", "G₀W₀@r²SCAN quasiparticle energies with their ground state (15 atoms, 48 k-points, 437 bands, 100 eV screening cutoff): 31 s on 16 vCPUs (AMD EPYC).", "r²SCAN single point with band energies (15 atoms, 60 k-points, bands at 16 k-points): 10 s on 4 vCPUs (AMD EPYC).", "Together these used 18 vCPU-minutes."]}}